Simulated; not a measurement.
{"material": "Hf₄CuSi₄ on Si(001)", "family": "metallic compounds on silicon and germanium", "design": {"semiconductor": "Si", "face": "(001)", "contact": "Hf4CuSi4"}, "name": "Hf₄CuSi₄ on Si(001)", "semiconductor": "Si", "semiconductor_face": "(001)", "contact": "Hf4CuSi4", "contact_structure": "relaxed from COD 7213544", "contact_space_group": "C2/m", "spin": "none, so any magnetic order is left out", "terminating_element": null, "segregated_element": null, "method": "Periodic cells of alternating semiconductor and contact, each with two interfaces and its own orientation of the contact, which takes the strain. The learned potential PET-MAD chose each cell's endings and arrangement. Our DFT code then relaxed all but the semiconductor's middle in r²SCAN (PAW, 480 eV). A barrier joins r²SCAN's Fermi level to the bulk's HSE06 band edges through the electrostatic potential in that middle, with spin–orbit coupling in the valence edge. It and the interface energy are means of the cell's two interfaces. The interface energy is against the bulk semiconductor and the strained contact, whose strain energy is the learned potential's, at the chemical potentials given, and against the pure element for any added atoms. A relaxation has settled once its forces are under 0.12 eV/Å and the next step promises under 0.03 eV, or once they are under 0.35 eV/Å and two steps have gained under 0.03 eV.", "check_against_measurements": {"summary": "This method failed its comparison with measurements on such contacts. Against published barriers of 12 compound contacts on Si and Ge, half of them sputtered nitrides and most with one reading, it was 0.30 eV off (root mean square). The difference between two contacts was 0.36 eV off, which is worse than the 0.26 eV of predicting none, and had the right sign in only 7 of 18 pairs that differ by 0.2 eV or more. Three of the nitrides, including the worst miss, had an amorphous layer at the interface, which the calculation lacks, but it fails without them too. SiGe and interface energies are unchecked. So these values are this method's, and aren't known to be a real contact's.", "properties": {}}, "notes": ["every interface is clean and at 0 K; the search lets the outer 3 to 4 Å of each crystal mix, which for a reactive metal can take up most or all of the contact, as that may be only 11 Å thick", "the search is short and can miss the lowest arrangement, and the barriers have no image lowering or band bending", "the k-mesh is shifted to leave out the zone's centre, so states at a band's very edge aren't sampled; a negative barrier means that the Fermi level lies in the band, and its size is rough", "VASP supplied the band edges' small steps from the k-mesh to the true extrema, and the spin–orbit shift"], "caution": "Some of these results are doubtful; see the notes after them.", "electron_barrier_eV": 0.43, "hole_barrier_eV": 0.69, "hse06_band_gap_eV": 1.12, "interface_energy_J_per_m2": 0.54, "values_are": "means over the cells", "cells_without_a_result": 0, "barrier_standard_error_eV": 0.12, "barrier_standard_error_is": "from the difference between a cell's two interfaces", "chemical_potentials_against_the_elements_eV": {"Si": 0.0, "Hf": -0.89, "Cu": -3.57}, "cells": [{"contact_face": "(001)", "contact_strains_percent": [4.7, -6.3], "area_angstrom2": 88.8, "formula": "Cu5Hf42Si143", "electron_barrier_eV": 0.42, "hole_barrier_eV": 0.7, "interface_energy_J_per_m2": 0.08, "rough_electron_barriers_at_the_semiconductors_upper_and_lower_faces_from_the_field_in_its_middle_eV": [0.64, 0.2], "depth_of_the_deepest_atom_whose_bonding_differs_from_the_bulks_angstrom": 4.1, "k_mesh": [4, 2, 1], "largest_force_eV_per_angstrom": 0.065, "relaxation_settled": true, "thickest_mixed_layer_angstrom": 1.5, "contact_atoms": 87, "contact_atoms_over_3.6_angstrom_from_the_semiconductors": 62, "structure_from_the_learned_potential": {"lattice_angstrom": [[7.693, 0.0, 0.0], [0.0, 11.539, 0.0], [-3.694, 3.227, 39.403]], "species": ["Hf", "Hf", "Si", "Si", "Hf", "Si", "Hf", "Si", "Hf", "Si", "Hf", "Si", "Hf", "Hf", "Si", "Si", "Si", "Hf", "Hf", "Si", "Si", "Si", "Hf", "Si", "Si", "Hf", "Si", "Si", "Si", "Si", "Si", "Si", "Si", "Si", "Si", "Si", "Si", "Si", "Si", "Si", "Si", "Si", "Si", "Si", "Si", "Si", "Si", "Si", "Si", "Si", "Si", "Si", "Si", "Si", "Si", "Si", "Si", "Si", "Si", "Si", "Si", "Si", "Si", "Si", "Si", "Si", "Si", "Si", "Si", "Si", "Si", "Si", "Si", "Si", "Si", "Si", "Si", "Si", "Si", "Si", "Si", "Si", "Si", "Si", "Si", "Si", "Si", "Si", "Si", "Si", "Si", "Si", "Si", "Si", "Si", "Si", "Si", "Si", "Si", "Si", "Si", "Si", "Si", "Si", "Si", "Si", "Si", "Si", "Si", "Si", "Si", "Si", "Si", "Si", "Si", "Si", "Si", "Si", "Si", "Si", "Si", "Si", "Si", "Si", "Si", "Hf", "Si", "Si", "Si", "Si", "Hf", "Hf", "Si", "Hf", "Hf", "Si", "Hf", "Hf", "Si", "Si", "Hf", "Hf", "Si", "Hf", "Si", "Si", "Si", "Si", "Si", "Si", "Hf", "Hf", "Hf", "Hf", "Hf", "Hf", "Hf", "Hf", "Hf", "Hf", "Si", "Si", "Si", "Si", "Si", "Cu", "Cu", "Cu", "Cu", "Cu", "Si", "Si", "Si", "Si", "Si", "Hf", "Hf", "Hf", "Hf", "Hf", "Hf", "Hf", "Hf", "Hf", "Hf", "Si", "Si", "Si", "Si", "Si"], "cartesian_positions_angstrom": [[4.968, 2.082, -13.449], [6.526, 6.66, -13.414], [0.135, 2.509, -13.415], [6.285, 9.365, -13.402], [1.855, 4.417, -13.381], [3.18, 0.169, -13.391], [3.434, 8.98, -13.352], [4.645, 4.849, -13.385], [0.412, 11.246, -13.319], [1.631, 7.147, -13.338], [5.16, 10.972, -11.66], [6.936, 1.386, -11.59], [6.517, 4.144, -11.607], [2.061, 1.72, -11.513], [5.346, 8.232, -11.491], [3.649, 3.799, -11.477], [0.732, 6.04, -11.458], [0.352, 8.747, -11.379], [3.508, 6.354, -11.335], [2.403, 10.521, -11.286], [4.752, 1.95, -10.643], [0.103, 2.693, -9.717], [0.137, 11.425, -9.608], [5.878, 9.484, -9.413], [7.624, 5.179, -9.404], [3.828, 11.501, -9.137], [5.38, 5.753, -9.05], [1.988, 9.495, -8.991], [2.157, 5.749, -8.92], [2.153, 1.986, -8.737], [5.839, 1.948, -8.546], [5.748, 7.723, -7.709], [1.927, 7.647, -7.521], [5.868, 11.372, -7.465], [2.02, 3.915, -7.413], [5.695, 3.984, -7.425], [1.842, 11.432, -7.427], [3.864, -0.023, -6.124], [3.863, 3.844, -6.023], [3.876, 7.709, -6.192], [-0.012, -0.009, -6.037], [0.008, 3.875, -6.14], [-0.045, 7.695, -6.211], [3.846, 1.923, -4.76], [3.846, 5.77, -4.76], [3.846, 9.616, -4.76], [0.0, 1.923, -4.76], [0.0, 5.77, -4.76], [0.0, 9.616, -4.76], [5.77, 9.616, -3.4], [5.77, 1.923, -3.4], [5.77, 5.77, -3.4], [1.923, 9.616, -3.4], [1.923, 1.923, -3.4], [1.923, 5.77, -3.4], [5.77, 11.539, -2.04], [5.77, 3.846, -2.04], [5.77, 7.693, -2.04], [1.923, 11.539, -2.04], [1.923, 3.846, -2.04], [1.923, 7.693, -2.04], [0.0, 7.693, -0.68], [0.0, 0.0, -0.68], [0.0, 3.846, -0.68], [3.846, 7.693, -0.68], [3.846, 0.0, -0.68], [3.846, 3.846, -0.68], [0.0, 9.616, 0.68], [0.0, 1.923, 0.68], [0.0, 5.77, 0.68], [3.846, 9.616, 0.68], [3.846, 1.923, 0.68], [3.846, 5.77, 0.68], [1.923, 5.77, 2.04], [1.923, 9.616, 2.04], [1.923, 1.923, 2.04], [5.77, 5.77, 2.04], [5.77, 9.616, 2.04], [5.77, 1.923, 2.04], [1.923, 7.693, 3.4], [1.923, 11.539, 3.4], [1.923, 3.846, 3.4], [5.77, 7.693, 3.4], [5.77, 11.539, 3.4], [5.77, 3.846, 3.4], [3.846, 3.846, 4.76], [3.846, 7.693, 4.76], [3.846, 0.0, 4.76], [0.0, 3.846, 4.76], [0.0, 7.693, 4.76], [0.0, 0.0, 4.76], [3.852, 5.761, 6.108], [3.834, 9.626, 6.124], [3.849, 1.922, 6.128], [7.695, 5.746, 6.114], [7.687, 9.629, 6.133], [7.692, 1.931, 6.136], [1.932, 5.755, 7.459], [5.769, 5.686, 7.466], [5.751, 9.698, 7.491], [1.93, 1.94, 7.496], [1.92, 9.586, 7.504], [5.763, 1.94, 7.506], [5.763, 7.679, 8.657], [1.899, 11.535, 8.832], [2.001, 3.875, 8.861], [1.886, 7.634, 8.864], [5.748, 0.085, 8.947], [5.759, 3.798, 8.947], [3.944, 7.522, 10.066], [7.543, 7.633, 10.143], [0.08, 3.875, 10.187], [0.033, 0.042, 10.273], [3.758, 0.112, 10.269], [3.838, 3.814, 10.397], [3.784, 9.527, 11.232], [7.466, 9.576, 11.509], [0.513, 1.999, 11.556], [7.462, 5.742, 11.595], [4.217, 5.779, 11.724], [3.282, 1.936, 11.853], [1.978, 6.391, 12.063], [1.857, 8.844, 12.35], [5.343, 9.609, 12.95], [6.338, 2.48, 13.029], [6.151, 5.044, 13.991], [4.231, 3.207, 14.046], [1.243, 5.4, 14.101], [5.979, 7.649, 14.101], [7.482, 0.705, 14.11], [1.527, 2.701, 14.108], [4.671, 0.446, 14.139], [2.809, 10.064, 14.172], [3.164, 7.278, 14.245], [0.008, 9.651, 14.293], [3.461, 2.011, 15.974], [6.267, 2.448, 15.967], [4.759, 9.346, 16.0], [0.374, 4.301, 16.023], [5.04, 6.58, 16.028], [0.142, 7.033, 16.015], [1.661, 0.15, 16.029], [1.934, 8.908, 16.063], [3.192, 4.742, 16.031], [6.513, 11.268, 16.062], [5.941, 7.761, 17.884], [1.312, 5.448, 17.888], [7.46, 0.863, 17.892], [2.863, 10.075, 17.886], [4.392, 3.149, 17.864], [0.024, 9.65, 17.926], [3.12, 7.32, 17.916], [1.573, 2.719, 17.912], [4.63, 0.425, 17.904], [6.196, 5.015, 17.918], [3.232, 4.737, 19.728], [6.294, 2.438, 19.73], [4.765, 9.355, 19.72], [0.152, 7.046, 19.729], [1.684, 0.127, 19.723], [5.061, 6.711, 19.815], [0.444, 4.402, 19.829], [6.586, 11.335, 19.818], [1.979, 9.02, 19.814], [3.514, 2.1, 19.813], [3.014, 7.32, 21.023], [6.092, 5.015, 21.029], [4.547, 0.399, 21.015], [7.625, 9.631, 21.016], [1.482, 2.706, 21.029], [5.582, 10.245, 22.212], [0.964, 7.937, 22.222], [7.134, 3.314, 22.222], [2.514, 1.005, 22.223], [4.047, 5.62, 22.231], [7.418, 0.677, 22.308], [2.8, 9.903, 22.309], [1.265, 5.291, 22.33], [4.351, 2.974, 22.317], [5.864, 7.603, 22.308], [2.908, 7.323, 24.124], [6.012, 4.994, 24.12], [4.466, 0.385, 24.129], [7.502, 9.64, 24.123], [1.391, 2.683, 24.131], [4.712, 9.208, 24.155], [0.061, 6.906, 24.146], [6.26, 2.257, 24.165], [1.624, 11.488, 24.154], [3.196, 4.549, 24.165]]}, "structure_relaxed_in_r2scan": {"lattice_angstrom": [[7.693, 0.0, 0.0], [0.0, 11.539, 0.0], [-3.727, 3.191, 39.493]], "species": ["Hf", "Hf", "Si", "Si", "Hf", "Si", "Hf", "Si", "Hf", "Si", "Hf", "Si", "Hf", "Hf", "Si", "Si", "Si", "Hf", "Hf", "Si", "Si", "Si", "Hf", "Si", "Si", "Hf", "Si", "Si", "Si", "Si", "Si", "Si", "Si", "Si", "Si", "Si", "Si", "Si", "Si", "Si", "Si", "Si", "Si", "Si", "Si", "Si", "Si", "Si", "Si", "Si", "Si", "Si", "Si", "Si", "Si", "Si", "Si", "Si", "Si", "Si", "Si", "Si", "Si", "Si", "Si", "Si", "Si", "Si", "Si", "Si", "Si", "Si", "Si", "Si", "Si", "Si", "Si", "Si", "Si", "Si", "Si", "Si", "Si", "Si", "Si", "Si", "Si", "Si", "Si", "Si", "Si", "Si", "Si", "Si", "Si", "Si", "Si", "Si", "Si", "Si", "Si", "Si", "Si", "Si", "Si", "Si", "Si", "Si", "Si", "Si", "Si", "Si", "Si", "Si", "Si", "Si", "Si", "Si", "Si", "Si", "Si", "Si", "Si", "Si", "Si", "Hf", "Si", "Si", "Si", "Si", "Hf", "Hf", "Si", "Hf", "Hf", "Si", "Hf", "Hf", "Si", "Si", "Hf", "Hf", "Si", "Hf", "Si", "Si", "Si", "Si", "Si", "Si", "Hf", "Hf", "Hf", "Hf", "Hf", "Hf", "Hf", "Hf", "Hf", "Hf", "Si", "Si", "Si", "Si", "Si", "Cu", "Cu", "Cu", "Cu", "Cu", "Si", "Si", "Si", "Si", "Si", "Hf", "Hf", "Hf", "Hf", "Hf", "Hf", "Hf", "Hf", "Hf", "Hf", "Si", "Si", "Si", "Si", "Si"], "cartesian_positions_angstrom": [[4.97, 2.112, -13.456], [6.56, 6.662, -13.43], [0.151, 2.538, -13.443], [6.276, 9.383, -13.432], [1.875, 4.443, -13.423], [3.166, 0.192, -13.426], [3.438, 9.004, -13.406], [4.665, 4.864, -13.41], [0.404, 11.268, -13.349], [1.637, 7.167, -13.373], [5.119, 10.962, -11.685], [6.915, 1.374, -11.609], [6.533, 4.139, -11.639], [2.056, 1.714, -11.506], [5.325, 8.223, -11.516], [3.654, 3.797, -11.507], [0.73, 6.046, -11.473], [0.339, 8.73, -11.446], [3.48, 6.336, -11.323], [2.363, 10.534, -11.329], [4.715, 1.93, -10.665], [0.109, 2.699, -9.75], [0.102, 11.411, -9.584], [5.871, 9.48, -9.436], [7.608, 5.153, -9.407], [3.814, 11.47, -9.139], [5.359, 5.757, -9.076], [1.966, 9.472, -8.987], [2.164, 5.708, -8.913], [2.139, 1.958, -8.764], [5.8, 1.958, -8.571], [5.758, 7.722, -7.73], [1.933, 7.612, -7.513], [5.84, 11.336, -7.452], [2.016, 3.879, -7.405], [5.704, 3.997, -7.437], [1.828, 11.377, -7.415], [3.838, -0.022, -6.123], [3.87, 3.839, -6.025], [3.89, 7.708, -6.198], [-0.032, -0.004, -6.046], [0.007, 3.874, -6.133], [-0.044, 7.696, -6.216], [3.846, 1.923, -4.76], [3.846, 5.77, -4.76], [3.846, 9.616, -4.76], [0.0, 1.923, -4.76], [0.0, 5.77, -4.76], [0.0, 9.616, -4.76], [5.77, 9.616, -3.4], [5.77, 1.923, -3.4], [5.77, 5.77, -3.4], [1.923, 9.616, -3.4], [1.923, 1.923, -3.4], [1.923, 5.77, -3.4], [5.77, 11.539, -2.04], [5.77, 3.846, -2.04], [5.77, 7.693, -2.04], [1.923, 11.539, -2.04], [1.923, 3.846, -2.04], [1.923, 7.693, -2.04], [0.0, 7.693, -0.68], [0.0, 0.0, -0.68], [0.0, 3.846, -0.68], [3.846, 7.693, -0.68], [3.846, 0.0, -0.68], [3.846, 3.846, -0.68], [0.0, 9.616, 0.68], [0.0, 1.923, 0.68], [0.0, 5.77, 0.68], [3.846, 9.616, 0.68], [3.846, 1.923, 0.68], [3.846, 5.77, 0.68], [1.923, 5.77, 2.04], [1.923, 9.616, 2.04], [1.923, 1.923, 2.04], [5.77, 5.77, 2.04], [5.77, 9.616, 2.04], [5.77, 1.923, 2.04], [1.923, 7.693, 3.4], [1.923, 11.539, 3.4], [1.923, 3.846, 3.4], [5.77, 7.693, 3.4], [5.77, 11.539, 3.4], [5.77, 3.846, 3.4], [3.846, 3.846, 4.76], [3.846, 7.693, 4.76], [3.846, 0.0, 4.76], [0.0, 3.846, 4.76], [0.0, 7.693, 4.76], [0.0, 0.0, 4.76], [3.854, 5.759, 6.11], [3.833, 9.625, 6.118], [3.848, 1.92, 6.128], [7.691, 5.741, 6.114], [7.677, 9.622, 6.119], [7.694, 1.933, 6.13], [1.929, 5.741, 7.456], [5.769, 5.672, 7.475], [5.75, 9.695, 7.484], [1.927, 1.932, 7.491], [1.907, 9.556, 7.476], [5.77, 1.938, 7.501], [5.76, 7.679, 8.647], [1.88, 11.5, 8.776], [2.001, 3.86, 8.862], [1.884, 7.62, 8.855], [5.758, 0.079, 8.931], [5.753, 3.781, 8.964], [3.943, 7.495, 10.066], [7.541, 7.624, 10.131], [0.087, 3.864, 10.193], [0.052, 0.039, 10.264], [3.733, 0.072, 10.19], [3.819, 3.774, 10.41], [3.83, 9.517, 11.214], [7.5, 9.57, 11.495], [0.632, 1.976, 11.551], [7.46, 5.746, 11.586], [4.254, 5.758, 11.722], [3.285, 1.835, 11.798], [1.999, 6.37, 12.074], [1.907, 8.865, 12.354], [5.286, 9.68, 13.021], [6.368, 2.559, 13.04], [6.189, 5.113, 13.988], [4.293, 3.26, 14.132], [1.26, 5.446, 14.144], [5.963, 7.698, 14.134], [7.486, 0.754, 14.114], [1.558, 2.765, 14.143], [4.7, 0.55, 14.147], [2.867, 10.132, 14.165], [3.169, 7.321, 14.25], [0.019, 9.693, 14.273], [3.475, 2.036, 16.013], [6.316, 2.478, 16.012], [4.76, 9.381, 16.02], [0.386, 4.354, 16.06], [5.042, 6.618, 16.051], [0.137, 7.09, 16.035], [1.675, 0.175, 16.016], [1.949, 8.944, 16.065], [3.19, 4.787, 16.052], [6.528, 11.304, 16.075], [5.949, 7.813, 17.928], [1.329, 5.493, 17.938], [7.487, 0.898, 17.93], [2.878, 10.117, 17.914], [4.412, 3.195, 17.914], [0.052, 9.688, 17.935], [3.128, 7.365, 17.945], [1.599, 2.758, 17.951], [4.646, 0.469, 17.945], [6.207, 5.07, 17.957], [3.239, 4.756, 19.776], [6.312, 2.459, 19.761], [4.769, 9.379, 19.763], [0.161, 7.069, 19.769], [1.698, 0.149, 19.762], [5.06, 6.732, 19.856], [0.444, 4.42, 19.866], [6.59, 11.353, 19.847], [1.979, 9.04, 19.846], [3.517, 2.123, 19.851], [3.005, 7.33, 21.048], [6.085, 5.027, 21.072], [4.546, 0.415, 21.05], [7.623, 9.645, 21.042], [1.478, 2.719, 21.073], [5.576, 10.25, 22.254], [0.956, 7.947, 22.263], [7.128, 3.318, 22.265], [2.499, 1.004, 22.264], [4.039, 5.629, 22.271], [7.395, 0.683, 22.348], [2.787, 9.907, 22.333], [1.247, 5.299, 22.355], [4.325, 2.981, 22.36], [5.855, 7.612, 22.346], [2.884, 7.305, 24.169], [5.976, 4.982, 24.164], [4.427, 0.367, 24.175], [7.468, 9.613, 24.178], [1.362, 2.656, 24.183], [4.684, 9.193, 24.195], [0.046, 6.88, 24.188], [6.218, 2.245, 24.197], [1.598, 11.45, 24.193], [3.158, 4.541, 24.202]]}}, {"contact_face": "(10-1)", "contact_strains_percent": [2.9, -2.9], "area_angstrom2": 118.4, "formula": "Cu9Hf50Si168", "electron_barrier_eV": 0.43, "hole_barrier_eV": 0.69, "interface_energy_J_per_m2": 1.0, "rough_electron_barriers_at_the_semiconductors_upper_and_lower_faces_from_the_field_in_its_middle_eV": [0.53, 0.33], "depth_of_the_deepest_atom_whose_bonding_differs_from_the_bulks_angstrom": 4.2, "k_mesh": [4, 4, 1], "largest_force_eV_per_angstrom": 0.092, "relaxation_settled": true, "thickest_mixed_layer_angstrom": 1.1, "contact_atoms": 101, "contact_atoms_over_3.6_angstrom_from_the_semiconductors": 68, "structure_from_the_learned_potential": {"lattice_angstrom": [[7.693, 7.693, 0.0], [-7.693, 7.693, 0.0], [2.284, 1.584, 35.516]], "species": ["Si", "Si", "Si", "Si", "Si", "Si", "Cu", "Cu", "Cu", "Hf", "Hf", "Hf", "Si", "Si", "Si", "Hf", "Hf", "Hf", "Hf", "Hf", "Hf", "Si", "Si", "Si", "Hf", "Hf", "Hf", "Si", "Si", "Si", "Si", "Si", "Si", "Si", "Hf", "Si", "Si", "Si", "Si", "Si", "Si", "Si", "Si", "Si", "Si", "Si", "Si", "Si", "Si", "Si", "Si", "Si", "Si", "Si", "Si", "Si", "Si", "Si", "Si", "Si", "Si", "Si", "Si", "Si", "Si", "Si", "Si", "Si", "Si", "Si", "Si", "Si", "Si", "Si", "Si", "Si", "Si", "Si", "Si", "Si", "Si", "Si", "Si", "Si", "Si", "Si", "Si", "Si", "Si", "Si", "Si", "Si", "Si", "Si", "Si", "Si", "Si", "Si", "Si", "Si", "Si", "Si", "Si", "Si", "Si", "Si", "Si", "Si", "Si", "Si", "Si", "Si", "Si", "Si", "Si", "Si", "Si", "Si", "Si", "Si", "Si", "Si", "Si", "Si", "Si", "Si", "Si", "Si", "Si", "Si", "Si", "Si", "Si", "Si", "Si", "Si", "Si", "Si", "Si", "Si", "Si", "Si", "Si", "Si", "Si", "Si", "Si", "Hf", "Si", "Si", "Si", "Si", "Si", "Si", "Si", "Hf", "Hf", "Hf", "Si", "Si", "Si", "Hf", "Hf", "Hf", "Hf", "Hf", "Hf", "Si", "Si", "Si", "Hf", "Hf", "Hf", "Cu", "Cu", "Cu", "Si", "Si", "Si", "Si", "Si", "Si", "Hf", "Hf", "Hf", "Si", "Si", "Si", "Hf", "Hf", "Hf", "Hf", "Hf", "Hf", "Si", "Si", "Si", "Hf", "Hf", "Hf", "Si", "Si", "Si", "Si", "Si", "Si", "Cu", "Cu", "Cu", "Hf", "Hf", "Hf", "Si", "Si", "Si", "Hf", "Hf", "Hf", "Hf", "Hf", "Hf", "Si", "Si", "Si", "Hf", "Hf", "Hf"], "cartesian_positions_angstrom": [[1.458, 12.786, -14.011], [4.042, 10.114, -14.006], [-4.496, 6.801, -14.022], [-1.923, 4.168, -13.988], [0.582, 1.709, -13.976], [6.582, 7.666, -13.953], [-1.524, 9.812, -14.006], [1.059, 7.172, -14.011], [3.636, 4.638, -13.933], [-1.842, 6.823, -13.379], [-4.466, 9.468, -13.353], [0.71, 4.342, -13.277], [0.098, 8.775, -12.621], [2.667, 6.232, -12.532], [-2.433, 11.437, -12.474], [-4.202, 4.447, -12.387], [-6.696, 7.182, -12.324], [-1.69, 2.021, -12.126], [0.213, 11.479, -12.048], [2.711, 8.898, -11.912], [5.43, 6.364, -11.872], [1.053, 2.231, -11.683], [-3.896, 6.996, -11.649], [-1.56, 4.754, -11.647], [-2.19, 9.078, -11.282], [0.361, 6.581, -11.044], [3.019, 3.991, -10.977], [-4.726, 8.87, -10.602], [3.347, 6.727, -10.293], [0.212, 9.332, -10.241], [-0.014, 13.489, -10.184], [-0.242, 0.726, -10.188], [3.863, 10.511, -10.111], [-3.901, 5.251, -9.833], [0.027, 3.778, -9.723], [-1.777, 5.873, -9.009], [5.63, 5.882, -9.002], [5.718, 9.68, -8.967], [2.038, 9.577, -8.859], [1.797, 5.715, -8.854], [1.629, 1.728, -8.796], [-1.892, 9.664, -8.806], [1.812, 13.399, -8.701], [-1.824, 3.943, -7.531], [5.708, 7.748, -7.548], [-1.924, 11.639, -7.568], [-1.89, 7.712, -7.493], [1.939, 3.769, -7.5], [1.949, 7.655, -7.474], [1.873, 11.467, -7.429], [-5.796, 7.617, -7.354], [-0.073, 0.006, -6.116], [0.031, 3.847, -6.102], [3.874, 11.54, -6.163], [-3.812, 7.689, -6.114], [-3.814, 11.537, -6.15], [3.848, 7.692, -6.109], [0.014, 7.694, -6.122], [-0.049, 11.544, -6.107], [0.0, 1.923, -4.76], [0.0, 5.77, -4.76], [-3.846, 5.77, -4.76], [-3.846, 9.616, -4.76], [3.846, 5.77, -4.76], [3.846, 9.616, -4.76], [0.0, 9.616, -4.76], [0.0, 13.462, -4.76], [-5.77, 5.77, -3.4], [1.923, 1.923, -3.4], [-1.923, 1.923, -3.4], [-1.923, 5.77, -3.4], [-1.923, 9.616, -3.4], [5.77, 5.77, -3.4], [1.923, 5.77, -3.4], [1.923, 9.616, -3.4], [-5.77, 7.693, -2.04], [1.923, 3.846, -2.04], [-1.923, 3.846, -2.04], [-1.923, 7.693, -2.04], [-1.923, 11.539, -2.04], [5.77, 7.693, -2.04], [1.923, 7.693, -2.04], [1.923, 11.539, -2.04], [3.846, 11.539, -0.68], [-3.846, 7.693, -0.68], [0.0, 0.0, -0.68], [0.0, 3.846, -0.68], [0.0, 7.693, -0.68], [0.0, 11.539, -0.68], [3.846, 3.846, -0.68], [3.846, 7.693, -0.68], [-3.846, 5.77, 0.68], [-3.846, 9.616, 0.68], [0.0, 1.923, 0.68], [0.0, 5.77, 0.68], [0.0, 9.616, 0.68], [0.0, 13.462, 0.68], [3.846, 5.77, 0.68], [3.846, 9.616, 0.68], [-1.923, 1.923, 2.04], [-1.923, 5.77, 2.04], [1.923, 13.462, 2.04], [-5.77, 9.616, 2.04], [1.923, 5.77, 2.04], [1.923, 9.616, 2.04], [-1.923, 9.616, 2.04], [5.77, 5.77, 2.04], [-1.923, 3.846, 3.4], [-1.923, 7.693, 3.4], [-5.77, 7.693, 3.4], [1.923, 3.846, 3.4], [1.923, 7.693, 3.4], [1.923, 11.539, 3.4], [-1.923, 11.539, 3.4], [5.77, 7.693, 3.4], [0.0, 0.0, 4.76], [0.0, 3.846, 4.76], [-3.846, 3.846, 4.76], [-3.846, 7.693, 4.76], [3.846, 3.846, 4.76], [3.846, 7.693, 4.76], [0.0, 7.693, 4.76], [0.0, 11.539, 4.76], [-0.034, 1.923, 6.107], [-0.042, 5.733, 6.059], [-3.778, 5.796, 6.151], [-3.793, 9.582, 6.194], [3.861, 5.771, 6.073], [3.874, 9.613, 6.126], [-0.055, 9.647, 6.124], [-0.032, 13.472, 6.173], [1.901, 5.741, 7.3], [1.899, 9.723, 7.411], [1.881, 1.942, 7.426], [-5.719, 5.89, 7.46], [-2.02, 13.377, 7.542], [-1.84, 5.705, 7.558], [5.766, 9.562, 7.565], [-1.846, 9.602, 7.664], [1.344, 7.631, 8.508], [2.088, 3.89, 8.705], [-1.063, 7.57, 8.811], [1.943, 11.701, 8.826], [-5.962, 7.809, 8.888], [5.53, 7.6, 8.938], [-1.888, 3.789, 8.995], [-2.131, 11.535, 9.088], [3.433, 9.259, 9.64], [-0.048, 12.326, 9.935], [-0.186, 14.862, 10.157], [0.37, 3.507, 10.228], [-3.868, 4.27, 10.259], [-4.315, 8.647, 10.316], [3.617, 6.441, 10.481], [0.946, 9.128, 10.666], [0.793, 6.311, 10.94], [3.412, 3.661, 11.0], [-1.784, 8.855, 11.063], [5.329, 5.409, 11.744], [-0.077, 10.834, 11.835], [2.674, 8.09, 11.894], [-1.668, 3.815, 11.898], [0.99, 1.278, 11.908], [-4.161, 6.408, 11.987], [5.407, 8.173, 12.175], [2.725, 10.748, 12.409], [0.226, 13.413, 12.438], [-1.508, 6.5, 12.412], [1.078, 3.98, 12.504], [-4.056, 9.1, 12.636], [3.015, 5.894, 13.384], [0.452, 8.474, 13.424], [-2.151, 11.045, 13.442], [0.088, 5.577, 13.928], [-2.427, 8.088, 13.981], [2.658, 3.022, 14.006], [4.846, 10.238, 13.983], [2.287, 12.846, 14.041], [5.646, 6.028, 14.058], [7.374, 7.778, 14.033], [0.518, 11.125, 14.121], [3.121, 8.534, 14.119], [-2.786, 5.208, 14.703], [-5.374, 7.778, 14.712], [-0.232, 2.689, 14.676], [-3.442, 9.697, 15.463], [1.68, 4.606, 15.444], [-0.858, 7.136, 15.46], [0.0, 13.188, 15.766], [5.152, 8.034, 15.774], [2.586, 10.594, 15.764], [-0.756, 9.836, 16.096], [4.376, 4.718, 16.082], [1.82, 7.272, 16.086], [-4.99, 5.59, 16.361], [0.14, 0.483, 16.355], [-2.427, 3.022, 16.332], [2.057, 2.403, 17.063], [-0.503, 4.948, 17.06], [-3.058, 7.518, 17.065], [-3.002, 10.162, 17.786], [2.133, 5.027, 17.779], [-0.427, 7.588, 17.79], [-1.268, 11.9, 17.777], [3.871, 6.76, 17.784], [1.308, 9.33, 17.781], [-5.969, 7.19, 17.776], [-0.843, 2.051, 17.775], [-3.403, 4.61, 17.773], [1.376, 11.976, 18.492], [6.514, 6.849, 18.492], [3.952, 9.393, 18.486], [0.755, 1.091, 19.208], [-1.815, 3.629, 19.189], [-4.366, 6.224, 19.186], [4.168, 4.513, 19.504], [1.623, 7.064, 19.49], [-0.946, 9.648, 19.483], [-4.271, 8.924, 19.818], [0.865, 3.76, 19.796], [-1.679, 6.314, 19.814], [-0.834, 12.349, 20.091], [4.326, 7.179, 20.102], [1.754, 9.775, 20.096], [6.252, 9.108, 20.85], [3.69, 11.716, 20.826], [1.118, 14.291, 20.814]]}, "structure_relaxed_in_r2scan": {"lattice_angstrom": [[7.693, 7.693, 0.0], [-7.693, 7.693, 0.0], [2.264, 1.556, 35.474]], "species": ["Si", "Si", "Si", "Si", "Si", "Si", "Cu", "Cu", "Cu", "Hf", "Hf", "Hf", "Si", "Si", "Si", "Hf", "Hf", "Hf", "Hf", "Hf", "Hf", "Si", "Si", "Si", "Hf", "Hf", "Hf", "Si", "Si", "Si", "Si", "Si", "Si", "Si", "Hf", "Si", "Si", "Si", "Si", "Si", "Si", "Si", "Si", "Si", "Si", "Si", "Si", "Si", "Si", "Si", "Si", "Si", "Si", "Si", "Si", "Si", "Si", "Si", "Si", "Si", "Si", "Si", "Si", "Si", "Si", "Si", "Si", "Si", "Si", "Si", "Si", "Si", "Si", "Si", "Si", "Si", "Si", "Si", "Si", "Si", "Si", "Si", "Si", "Si", "Si", "Si", "Si", "Si", "Si", "Si", "Si", "Si", "Si", "Si", "Si", "Si", "Si", "Si", "Si", "Si", "Si", "Si", "Si", "Si", "Si", "Si", "Si", "Si", "Si", "Si", "Si", "Si", "Si", "Si", "Si", "Si", "Si", "Si", "Si", "Si", "Si", "Si", "Si", "Si", "Si", "Si", "Si", "Si", "Si", "Si", "Si", "Si", "Si", "Si", "Si", "Si", "Si", "Si", "Si", "Si", "Si", "Si", "Si", "Si", "Si", "Si", "Si", "Hf", "Si", "Si", "Si", "Si", "Si", "Si", "Si", "Hf", "Hf", "Hf", "Si", "Si", "Si", "Hf", "Hf", "Hf", "Hf", "Hf", "Hf", "Si", "Si", "Si", "Hf", "Hf", "Hf", "Cu", "Cu", "Cu", "Si", "Si", "Si", "Si", "Si", "Si", "Hf", "Hf", "Hf", "Si", "Si", "Si", "Hf", "Hf", "Hf", "Hf", "Hf", "Hf", "Si", "Si", "Si", "Hf", "Hf", "Hf", "Si", "Si", "Si", "Si", "Si", "Si", "Cu", "Cu", "Cu", "Hf", "Hf", "Hf", "Si", "Si", "Si", "Hf", "Hf", "Hf", "Hf", "Hf", "Hf", "Si", "Si", "Si", "Hf", "Hf", "Hf"], "cartesian_positions_angstrom": [[1.442, 12.777, -13.98], [4.027, 10.121, -13.967], [-4.497, 6.814, -13.994], [-1.926, 4.182, -13.984], [0.607, 1.715, -13.977], [6.592, 7.655, -13.912], [-1.525, 9.811, -14.009], [1.049, 7.178, -14.008], [3.632, 4.644, -13.939], [-1.844, 6.827, -13.379], [-4.475, 9.462, -13.307], [0.691, 4.341, -13.272], [0.096, 8.783, -12.619], [2.652, 6.242, -12.541], [-2.46, 11.414, -12.455], [-4.217, 4.462, -12.366], [-6.68, 7.193, -12.29], [-1.684, 2.014, -12.085], [0.181, 11.465, -12.05], [2.688, 8.908, -11.884], [5.422, 6.356, -11.843], [1.046, 2.246, -11.646], [-3.862, 6.99, -11.631], [-1.582, 4.746, -11.641], [-2.175, 9.04, -11.257], [0.335, 6.595, -11.074], [2.991, 4.008, -10.972], [-4.693, 8.85, -10.585], [3.291, 6.759, -10.319], [0.22, 9.327, -10.226], [0.039, 13.441, -10.157], [-0.219, 0.678, -10.166], [3.844, 10.541, -10.107], [-3.869, 5.283, -9.822], [0.024, 3.82, -9.675], [-1.752, 5.93, -9.035], [5.647, 5.851, -9.027], [5.719, 9.657, -9.016], [2.041, 9.557, -8.844], [1.782, 5.761, -8.862], [1.62, 1.711, -8.827], [-1.865, 9.658, -8.775], [1.855, 13.409, -8.675], [-1.845, 3.949, -7.557], [5.697, 7.727, -7.571], [-1.912, 11.643, -7.57], [-1.894, 7.706, -7.471], [1.968, 3.768, -7.527], [1.938, 7.647, -7.447], [1.882, 11.461, -7.42], [-5.812, 7.628, -7.336], [-0.092, 0.003, -6.111], [0.032, 3.846, -6.132], [3.879, 11.535, -6.158], [-3.818, 7.693, -6.104], [-3.798, 11.534, -6.153], [3.848, 7.689, -6.108], [0.007, 7.698, -6.104], [-0.043, 11.542, -6.101], [0.0, 1.923, -4.76], [0.0, 5.77, -4.76], [-3.846, 5.77, -4.76], [-3.846, 9.616, -4.76], [3.846, 5.77, -4.76], [3.846, 9.616, -4.76], [0.0, 9.616, -4.76], [0.0, 13.462, -4.76], [-5.77, 5.77, -3.4], [1.923, 1.923, -3.4], [-1.923, 1.923, -3.4], [-1.923, 5.77, -3.4], [-1.923, 9.616, -3.4], [5.77, 5.77, -3.4], [1.923, 5.77, -3.4], [1.923, 9.616, -3.4], [-5.77, 7.693, -2.04], [1.923, 3.846, -2.04], [-1.923, 3.846, -2.04], [-1.923, 7.693, -2.04], [-1.923, 11.539, -2.04], [5.77, 7.693, -2.04], [1.923, 7.693, -2.04], [1.923, 11.539, -2.04], [3.846, 11.539, -0.68], [-3.846, 7.693, -0.68], [0.0, 0.0, -0.68], [0.0, 3.846, -0.68], [0.0, 7.693, -0.68], [0.0, 11.539, -0.68], [3.846, 3.846, -0.68], [3.846, 7.693, -0.68], [-3.846, 5.77, 0.68], [-3.846, 9.616, 0.68], [0.0, 1.923, 0.68], [0.0, 5.77, 0.68], [0.0, 9.616, 0.68], [0.0, 13.462, 0.68], [3.846, 5.77, 0.68], [3.846, 9.616, 0.68], [-1.923, 1.923, 2.04], [-1.923, 5.77, 2.04], [1.923, 13.462, 2.04], [-5.77, 9.616, 2.04], [1.923, 5.77, 2.04], [1.923, 9.616, 2.04], [-1.923, 9.616, 2.04], [5.77, 5.77, 2.04], [-1.923, 3.846, 3.4], [-1.923, 7.693, 3.4], [-5.77, 7.693, 3.4], [1.923, 3.846, 3.4], [1.923, 7.693, 3.4], [1.923, 11.539, 3.4], [-1.923, 11.539, 3.4], [5.77, 7.693, 3.4], [0.0, 0.0, 4.76], [0.0, 3.846, 4.76], [-3.846, 3.846, 4.76], [-3.846, 7.693, 4.76], [3.846, 3.846, 4.76], [3.846, 7.693, 4.76], [0.0, 7.693, 4.76], [0.0, 11.539, 4.76], [-0.05, 1.918, 6.108], [-0.046, 5.732, 6.062], [-3.765, 5.792, 6.138], [-3.794, 9.586, 6.18], [3.862, 5.768, 6.064], [3.874, 9.612, 6.142], [-0.068, 9.652, 6.11], [-0.031, 13.479, 6.174], [1.904, 5.691, 7.292], [1.876, 9.667, 7.398], [1.876, 1.929, 7.406], [-5.703, 5.884, 7.437], [-2.028, 13.399, 7.545], [-1.845, 5.715, 7.57], [5.759, 9.556, 7.609], [-1.85, 9.618, 7.654], [1.35, 7.569, 8.501], [2.075, 3.854, 8.706], [-1.051, 7.595, 8.786], [1.915, 11.702, 8.822], [-5.93, 7.802, 8.867], [5.569, 7.59, 9.021], [-1.894, 3.8, 9.03], [-2.129, 11.558, 9.088], [3.442, 9.308, 9.624], [-0.052, 12.388, 9.928], [-0.109, 14.874, 10.185], [0.385, 3.47, 10.258], [-3.915, 4.305, 10.243], [-4.284, 8.662, 10.305], [3.607, 6.474, 10.368], [0.951, 9.156, 10.678], [0.784, 6.348, 10.99], [3.422, 3.684, 11.012], [-1.751, 8.839, 11.112], [5.357, 5.457, 11.718], [-0.078, 10.849, 11.813], [2.703, 8.102, 11.89], [-1.692, 3.855, 11.892], [1.027, 1.309, 11.956], [-4.134, 6.436, 12.014], [5.427, 8.183, 12.197], [2.726, 10.761, 12.426], [0.25, 13.411, 12.462], [-1.494, 6.507, 12.47], [1.091, 3.993, 12.515], [-4.042, 9.118, 12.629], [3.043, 5.906, 13.385], [0.468, 8.475, 13.441], [-2.152, 11.064, 13.432], [0.111, 5.583, 13.969], [-2.433, 8.114, 14.009], [2.668, 3.026, 14.026], [4.852, 10.258, 13.978], [2.311, 12.87, 14.04], [5.652, 6.027, 14.066], [7.399, 7.78, 14.036], [0.52, 11.122, 14.129], [3.109, 8.539, 14.144], [-2.789, 5.204, 14.714], [-5.361, 7.792, 14.722], [-0.231, 2.684, 14.668], [-3.44, 9.703, 15.457], [1.683, 4.601, 15.444], [-0.867, 7.142, 15.45], [0.022, 13.195, 15.76], [5.169, 8.044, 15.767], [2.598, 10.616, 15.769], [-0.768, 9.828, 16.096], [4.366, 4.708, 16.085], [1.805, 7.261, 16.086], [-4.99, 5.597, 16.368], [0.142, 0.484, 16.362], [-2.424, 3.024, 16.338], [2.056, 2.403, 17.07], [-0.499, 4.953, 17.064], [-3.057, 7.521, 17.066], [-3.013, 10.149, 17.781], [2.117, 5.013, 17.775], [-0.445, 7.576, 17.785], [-1.259, 11.907, 17.769], [3.874, 6.76, 17.773], [1.311, 9.335, 17.77], [-5.973, 7.188, 17.769], [-0.842, 2.053, 17.772], [-3.411, 4.602, 17.768], [1.362, 11.965, 18.485], [6.5, 6.837, 18.488], [3.945, 9.378, 18.48], [0.743, 1.073, 19.2], [-1.832, 3.617, 19.18], [-4.388, 6.203, 19.172], [4.169, 4.507, 19.474], [1.617, 7.055, 19.462], [-0.954, 9.642, 19.467], [-4.284, 8.885, 19.797], [0.845, 3.736, 19.786], [-1.72, 6.295, 19.801], [-0.85, 12.327, 20.093], [4.307, 7.168, 20.093], [1.744, 9.762, 20.084], [6.245, 9.1, 20.846], [3.668, 11.695, 20.803], [1.098, 14.273, 20.811]]}}], "notes_on_the_results": {"notes": ["the chemical potentials given are in the middle of the range that the two crystals allow; the search could add or remove atoms at those, as if from a reservoir, and the interface energy includes what that gained; had the two crystals been their only source, with pure elements left over, the same cells would give about 1.8 J/m², or less if those elements reacted in turn", "in 1 of its 2 cells the two crystals have mixed, so the interface isn't abrupt: the barrier there is that of the mixed layer found, and not of the contact's own crystal and face, and the interface energy includes the heat of that reaction, as far as this thin cell and short search let it go"]}, "run_times": ["structure search with the learned potential PET-MAD, 2 runs (190 to 227 atoms): 816 to 908 s each on 16 vCPUs (AMD EPYC).", "r²SCAN relaxation in our DFT code, 2 runs (190 to 227 atoms): 243 to 356 s each on 16 vCPUs (AMD EPYC).", "r²SCAN single point in our DFT code (190 atoms): 912 s on 16 vCPUs (AMD EPYC).", "r²SCAN single point in our DFT code (227 atoms): 240 s on 60 vCPUs (AMD EPYC)."]}